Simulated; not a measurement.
{"subject": "A step of wet etching: the Ti–O bond of Ti(OH)₃–OTi(OH)₃, attacked in water by HCl, with 3 further water molecules", "context": "The cluster is a free molecule that stands for one site of TiO₂, with no lattice to hold it. A metal starts with at most four neighbours here, fewer than it has in many solids, and so may react far more easily than its film. Its levels include its uptake of water, which is taken to be fast, so they aren't like for like with a nonmetal's. It can take up only the case's own few waters, which it shares with any second metal, so it may still have too few. The etchant is met in hydrochloric acid and the SC-2 clean. Clusters and etchants are crossed systematically, so this needn't be a workable etch, and one step's rate isn't a film's etch rate.", "cluster_smiles": "[OH][Ti]([OH])([OH])[O:2][Ti:1]([OH])([OH])[OH]", "etchant_smiles": "[ClH:3]", "numbered_atoms": "1 is the centre, 2 leaves it, and 3 or an atom like it attacks. Protons on N, O, S and halogens are free to move, so the names are of the starting forms.", "total_charge": 0, "method": {"search": "A learned potential (OrbMol-v2), with a correction for the solvent that we fitted to DFT, searched at random for the complexes, intermediates and saddles, with protons passing directly or by way of the other molecules. It kept only paths on which the named etchant breaks the named bond, though a water may bind the centre too, and which leave the cluster's other bonds whole. So an attack by another of the molecules, on another bond or on a capping group may be faster. It also left out structures with a further bridge to a metal, which can be much lower. Most of that search ran on a quicker network that we taught to copy the potential, which then refined the lowest. A second search tried more of the waters on each metal, and other ways of sharing them and their protons, at the minima and saddles of the likelier paths, and a third did so again at those that then seemed to decide the barrier. DFT converged those that seemed clearly lower, and ωB97M-V chose among them. B3LYP-D4 binds each of a metal's ligands about 10 kJ/mol more weakly than ωB97M-V. That, and its liking for H₃O⁺, were then allowed for in choosing those forms, the paths and the side wells. All structures are closed shells, so no path by way of radicals, or of the solid's own electrons and holes, was searched.", "structures_and_vibrations": "B3LYP-D4 in PySCF, in a C-PCM continuum of water with SMD's radii (but at least 2 Å for metals), then converged the lowest candidates, followed each saddle downhill to both its ends by relaxations in short steps, and gave the vibrations, by differences of its forces. Its basis is def2-SVP on H to F, and def2-TZVP on heavier atoms without the main groups' f functions, with diffuse functions on N, chalcogens and halogens. Every structure, vibration and energy here is from DFT or beyond. ", "energies": "Final energies are single points by PySCF, in the def2-TZVPD basis with density fitting, in SMD's continuum of water at 25 °C, with SMD18's radii for Br and I and at least 2 Å for each metal. Elements past Kr have def2's scalar-relativistic core potentials, and there is no other relativity, no spin–orbit coupling and no counterpoise correction. The second continuum is C-PCM, with 1.2 times the van der Waals radii (1.32 Å for H, and at least 2.4 Å for metals) and no surface tensions. The values in a vacuum are on the same structures. There most ions with two or more negative charges don't bind their last electrons, which only the basis holds in. CCSD(T) is a composite estimate of its basis limit in a vacuum, with ωB97M-V's solvation energy added: Hartree–Fock in quadruple zeta, MP2's correlation extrapolated from triple and quadruple zeta (both by PySCF), and Psi4's DLPNO-CCSD(T) less its local MP2 in triple zeta, with its normal cut-offs, but for a tight one on pairs and looser ones on triples. The bases are jun-cc-pV(n+d)Z for H, B to F and Al to Cl, cc-pwCVnZ for the d block, and aug-cc-pwCVnZ less its highest diffuse shell for the heavier p block, with core potentials from Cu on. The d block's outer cores and the heavier p block's d shells are correlated, and other cores are frozen. On 14 small reactions of ours, the local approximation was 0.014 eV (0.6% of their mean size) from canonical CCSD(T) on average, and at most 0.04 eV (3%), and bound every complex a little too weakly.", "charges_and_bond_orders": "Charges, Wiberg's bond orders (both in intrinsic atomic orbitals) and frontier levels are ωB97M-V's in SMD. Atoms are numbered by their lines in that point's own structure, and angles are in degrees.", "free_energies": "A free energy adds to each method's energy the zero-point and thermal terms of a rigid rotor and harmonic oscillator, with Grimme's free-rotor entropy for soft modes, at 1 mol/L. Each state is the lowest arrangement that was found for it, with no symmetry number or entropy of conformers, so values are for one bond. Changes of conformer and of hydrogen bonds, the moves of protons away from an intermediate's centre or within the reactants' and products' complexes, and a metal's uptake of water are all taken to be fast.", "barriers_and_rates": "The barrier is the largest rise in free energy along the path, from the separate reactants, their complex, or any intermediate that is reached before that rise's top. B3LYP-D4, with estimated thermal terms, judges which minima off the path are so reached. But where such a minimum seemed deep enough to raise the barrier, and its way in lay within about 30 kJ/mol of that top, ωB97M-V at 25 °C settles it for all methods. Every method's barrier is along the path that is lowest by ωB97M-V, which needn't be its own lowest. Rates are Eyring's, with no tunnelling or recrossing. The continuum is that of pure water at 25 °C at every temperature, which is a rough stand-in for a hot or concentrated bath, and its own entropy is counted in the energy. Bringing molecules together costs a gas's entropy here, so a barrier from the separate reactants probably grows too fast with temperature, by roughly 15 kJ/mol in 100 K, and these rates give no reliable activation energy."}, "known_errors": "These calculations missed their check against measurements, in every method. On 31 measured rates of molecules in water, ωB97M-V's barriers are 13 kJ/mol (17%) off on average, which is over a hundredfold in rate. It orders 49 of 53 clearly different pairs of molecules' rates rightly, but its differences are about as far off as the measured ones are large. Against 19 etch rates of Si, Ge and their compounds, each taken as one site's barrier, it's 27 kJ/mol (30%) off, and orders only 16 of 21 clear pairs rightly, so it doesn't predict selectivities. Its 22 activation energies are 30 kJ/mol (51%) too low on average. No molecule tested an oxidation, fluoride's attack on Si, or any bond of Si or Ge but Si–O, and nothing tested HfO₂, ZrO₂, a low-k film or any III–V compound but AlN. For metals, ωB97M-V's barriers are 15 kJ/mol (29%) too low on average for eight exchanges on dissolved Al and Ga. Against nine etch rates of metals' oxides they are 44 (54%) too low, and order only 8 of 14 clear pairs rightly. In our own tests, three new searches in place of the one, with an earlier and less thorough way of following them up, moved 102 barriers by 4 kJ/mol (6%) on average, 13 of them by over 10, and by at most 26. Converging and vibrating the structures again in a triple-zeta basis on every atom moved 21 smaller cases' barriers by 1.2 kJ/mol (1.4%) on average, and by at most 4. The forces leave out the grid's response. Adding it, on a finer grid, moved 34 structures' free energies by 0.3 kJ/mol on average (0.4% of a typical barrier), and by at most 3.", "separate_reactants": {"about": "The zero of every level is the cluster alone at 1 mol/L, and the etchant together with its waters at 1 mol/L, each in the continuum. That leaves out the coming together of Cl⁻ and H₃O⁺ from a dilute bath, whose free energy is +22 kJ/mol by ωB97M-V at 1 mol/L, from three waters round each. Its metal has taken up no more water there, so the other levels include any that it then binds.", "cluster": {"centre": "Ti6", "centre's_charge": 1.53, "centre's_neighbours": [{"atoms": "Ti6–O5", "group": "O(Ti), which leaves", "length_ang": 1.803, "bond_order": 0.99, "charge": -0.75, "hydrogen_bonds_accepted": 0}, {"atoms": "Ti6–O7", "group": "OH", "length_ang": 1.813, "bond_order": 0.99, "charge": -0.79, "hydrogen_bonds_accepted": 0, "angle_from_the_leaving_atom": 113}, {"atoms": "Ti6–O8", "group": "OH", "length_ang": 1.843, "bond_order": 0.87, "charge": -0.8, "hydrogen_bonds_accepted": 1, "angle_from_the_leaving_atom": 102}, {"atoms": "Ti6–O9", "group": "OH", "length_ang": 1.822, "bond_order": 0.96, "charge": -0.8, "hydrogen_bonds_accepted": 0, "angle_from_the_leaving_atom": 112}], "highest_filled_eV": -11.124, "lowest_empty_eV": 0.459}, "etchant_with_its_waters": {"molecules": "Cl⁻ + H₃O⁺ + 2 H₂O", "highest_filled_eV": -9.665}}, "mechanism": "binding first: the metal takes a new group, beside its waters or in place of one, and the bond breaks afterwards", "lowest_path_found": [{"point": "the reactants' complex", "molecules": "Ti₂H₁₁O₉⁺ + Cl⁻ + H₂O", "free_energy_at_25_C_kJ_per_mol": {"ωB97M-V": -38.2, "PBE0-D3(BJ)": -26.6, "r²SCAN-D4": -33.5, "LC-ωPBE-D3(BJ)": -31.7, "ωB97M-V in C-PCM": -46.5}, "energy_without_thermal_terms_by_ωB97M-V_kJ_per_mol": -109.7, "centre": "Ti6", "centre's_charge": 1.52, "centre's_neighbours": [{"atoms": "Ti6–O5", "group": "O(Ti), which leaves", "length_ang": 1.795, "bond_order": 1.0, "charge": -0.71, "hydrogen_bonds_accepted": 0}, {"atoms": "Ti6–O7", "group": "OH", "length_ang": 1.827, "bond_order": 0.96, "charge": -0.8, "hydrogen_bonds_accepted": 0, "angle_from_the_leaving_atom": 110}, {"atoms": "Ti6–O8", "group": "OH", "length_ang": 1.797, "bond_order": 1.04, "charge": -0.79, "hydrogen_bonds_accepted": 0, "angle_from_the_leaving_atom": 111}, {"atoms": "Ti6–O9", "group": "OH", "length_ang": 1.861, "bond_order": 0.81, "charge": -0.81, "hydrogen_bonds_accepted": 1, "angle_from_the_leaving_atom": 107}]}, {"point": "saddle 1", "what": "Between the two ends of its descents, Ti6–Cl10 forms.", "unstable_mode_per_cm": "78i", "that_mode_mostly_changes": ["Ti6–Cl10"], "free_energy_at_25_C_kJ_per_mol": {"ωB97M-V": -22.8, "PBE0-D3(BJ)": -7.2, "r²SCAN-D4": -16.8, "LC-ωPBE-D3(BJ)": -14.6, "ωB97M-V in C-PCM": -32.7}, "energy_without_thermal_terms_by_ωB97M-V_kJ_per_mol": -98.3, "centre": "Ti6", "centre's_charge": 1.5, "centre's_neighbours": [{"atoms": "Ti6–O5", "group": "O(Ti), which leaves", "length_ang": 1.799, "bond_order": 0.99, "charge": -0.72, "hydrogen_bonds_accepted": 0}, {"atoms": "Ti6–O7", "group": "OH", "length_ang": 1.836, "bond_order": 0.92, "charge": -0.76, "hydrogen_bonds_accepted": 1, "angle_from_the_leaving_atom": 104}, {"atoms": "Ti6–O8", "group": "OH", "length_ang": 1.862, "bond_order": 0.82, "charge": -0.82, "hydrogen_bonds_accepted": 1, "angle_from_the_leaving_atom": 107}, {"atoms": "Ti6–O9", "group": "OH", "length_ang": 1.829, "bond_order": 0.96, "charge": -0.8, "hydrogen_bonds_accepted": 0, "angle_from_the_leaving_atom": 116}, {"atoms": "Ti6–Cl10", "group": "Cl", "length_ang": 3.14, "bond_order": 0.13, "charge": -0.75, "hydrogen_bonds_accepted": 1, "angle_from_the_leaving_atom": 83}]}, {"point": "intermediate 1", "what": "an intermediate with the bond whole, and a new group other than water on the metal", "molecules": "Ti₂H₁₁O₉Cl + H₂O", "free_energy_at_25_C_kJ_per_mol": {"ωB97M-V": -26.0, "PBE0-D3(BJ)": -3.8, "r²SCAN-D4": -13.3, "LC-ωPBE-D3(BJ)": -22.3, "ωB97M-V in C-PCM": -35.5}, "energy_without_thermal_terms_by_ωB97M-V_kJ_per_mol": -107.5, "centre": "Ti6", "centre's_charge": 1.32, "centre's_neighbours": [{"atoms": "Ti6–O5", "group": "O(Ti), which leaves", "length_ang": 1.933, "bond_order": 0.64, "charge": -0.71, "hydrogen_bonds_accepted": 0}, {"atoms": "Ti6–O1", "group": "OH₂", "length_ang": 2.663, "bond_order": 0.1, "charge": -0.78, "hydrogen_bonds_accepted": 0, "angle_from_the_leaving_atom": 78}, {"atoms": "Ti6–O7", "group": "OH₂", "length_ang": 2.086, "bond_order": 0.39, "charge": -0.71, "hydrogen_bonds_accepted": 0, "angle_from_the_leaving_atom": 90}, {"atoms": "Ti6–O8", "group": "O", "length_ang": 1.641, "bond_order": 1.95, "charge": -0.66, "hydrogen_bonds_accepted": 0, "angle_from_the_leaving_atom": 103}, {"atoms": "Ti6–Cl10", "group": "Cl", "length_ang": 2.412, "bond_order": 0.58, "charge": -0.61, "hydrogen_bonds_accepted": 0, "angle_from_the_leaving_atom": 156}, {"atoms": "Ti6–O12", "group": "OH₂", "length_ang": 2.144, "bond_order": 0.34, "charge": -0.72, "hydrogen_bonds_accepted": 0, "angle_from_the_leaving_atom": 84}]}, {"point": "saddle 2", "what": "Between the two ends of its descents, Ti6–O5 breaks.", "unstable_mode_per_cm": "58i", "that_mode_mostly_changes": ["O5–Ti6"], "free_energy_at_25_C_kJ_per_mol": {"ωB97M-V": 5.9, "PBE0-D3(BJ)": 32.7, "r²SCAN-D4": 21.8, "LC-ωPBE-D3(BJ)": 7.5, "ωB97M-V in C-PCM": -2.8}, "energy_without_thermal_terms_by_ωB97M-V_kJ_per_mol": -74.4, "centre": "Ti6", "centre's_charge": 1.31, "centre's_neighbours": [{"atoms": "Ti6–O5", "group": "O(Ti), which leaves", "length_ang": 2.866, "bond_order": 0.06, "charge": -0.7, "hydrogen_bonds_accepted": 1}, {"atoms": "Ti6–O7", "group": "OH", "length_ang": 1.89, "bond_order": 0.77, "charge": -0.8, "hydrogen_bonds_accepted": 1, "angle_from_the_leaving_atom": 87}, {"atoms": "Ti6–O8", "group": "O", "length_ang": 1.639, "bond_order": 1.96, "charge": -0.66, "hydrogen_bonds_accepted": 0, "angle_from_the_leaving_atom": 164}, {"atoms": "Ti6–O9", "group": "OH₂", "length_ang": 2.164, "bond_order": 0.3, "charge": -0.73, "hydrogen_bonds_accepted": 0, "angle_from_the_leaving_atom": 60}, {"atoms": "Ti6–Cl10", "group": "Cl", "length_ang": 2.393, "bond_order": 0.62, "charge": -0.59, "hydrogen_bonds_accepted": 0, "angle_from_the_leaving_atom": 83}, {"atoms": "Ti6–O11", "group": "OH₂", "length_ang": 2.115, "bond_order": 0.35, "charge": -0.73, "hydrogen_bonds_accepted": 0, "angle_from_the_leaving_atom": 76}]}, {"point": "the products' complex", "molecules": "TiH₇O₅Cl + TiH₆O₅", "free_energy_at_25_C_kJ_per_mol": {"ωB97M-V": -5.8, "PBE0-D3(BJ)": 15.7, "r²SCAN-D4": 5.4, "LC-ωPBE-D3(BJ)": -0.8, "ωB97M-V in C-PCM": -11.1}, "energy_without_thermal_terms_by_ωB97M-V_kJ_per_mol": -79.1, "centre": "Ti6", "centre's_charge": 1.32, "centre's_neighbours": [{"atoms": "Ti6–O5", "group": "OH(Ti), which leaves", "length_ang": 4.189, "bond_order": 0, "charge": -0.8, "hydrogen_bonds_accepted": 1}, {"atoms": "Ti6–O7", "group": "OH₂", "length_ang": 2.109, "bond_order": 0.35, "charge": -0.71, "hydrogen_bonds_accepted": 0}, {"atoms": "Ti6–O8", "group": "OH₂", "length_ang": 2.519, "bond_order": 0.13, "charge": -0.76, "hydrogen_bonds_accepted": 0}, {"atoms": "Ti6–O9", "group": "OH", "length_ang": 1.869, "bond_order": 0.9, "charge": -0.82, "hydrogen_bonds_accepted": 0}, {"atoms": "Ti6–Cl10", "group": "Cl", "length_ang": 2.4, "bond_order": 0.62, "charge": -0.59, "hydrogen_bonds_accepted": 0}, {"atoms": "Ti6–O11", "group": "OH₂", "length_ang": 2.183, "bond_order": 0.29, "charge": -0.74, "hydrogen_bonds_accepted": 0}, {"atoms": "Ti6–O12", "group": "O", "length_ang": 1.664, "bond_order": 1.79, "charge": -0.68, "hydrogen_bonds_accepted": 1}]}], "barrier": {"at_25_C_kJ_per_mol": {"ωB97M-V": 44.1, "PBE0-D3(BJ)": 59.3, "r²SCAN-D4": 55.4, "LC-ωPBE-D3(BJ)": 39.3, "ωB97M-V in C-PCM": 43.7}, "range_over_the_methods_kJ_per_mol": 20.0, "that_range_as_percent_of_ωB97M-V's_barrier": 45, "by_ωB97M-V_it_runs": "from the reactants' complex to saddle 2", "its_parts_by_ωB97M-V_kJ_per_mol": {"energy_in_a_vacuum": 45.7, "the_continuum": -10.4, "zero_point_energy": 5.4, "thermal_enthalpy": -1.7, "minus_T_times_entropy": 5.1}, "the_same_rise_by_the_structures'_B3LYP-D4_kJ_per_mol": 53.0}, "rates": [{"celsius": 25, "barrier_by_ωB97M-V_kJ_per_mol": 44.1, "log10_of_the_rate_per_second_with_1_mol_per_L_of_etchant_with_its_parts_together": {"ωB97M-V": 5.1, "PBE0-D3(BJ)": 2.4, "r²SCAN-D4": 3.1, "LC-ωPBE-D3(BJ)": 5.9, "ωB97M-V in C-PCM": 5.1}}, {"celsius": 80, "barrier_by_ωB97M-V_kJ_per_mol": 44.7, "log10_of_the_rate_per_second_with_1_mol_per_L_of_etchant_with_its_parts_together": {"ωB97M-V": 6.2, "PBE0-D3(BJ)": 4.0, "r²SCAN-D4": 4.6, "LC-ωPBE-D3(BJ)": 7.0, "ωB97M-V in C-PCM": 6.3}}], "other_minima": [{"point": "intermediate 2", "what": "an intermediate with the bond whole, and a new group other than water on the metal", "molecules": "Ti₂H₁₁O₉Cl + H₂O", "free_energy_at_25_C_kJ_per_mol": {"ωB97M-V": -22.0, "PBE0-D3(BJ)": -1.4, "r²SCAN-D4": -12.0, "LC-ωPBE-D3(BJ)": -17.8, "ωB97M-V in C-PCM": -31.0}, "energy_without_thermal_terms_by_ωB97M-V_kJ_per_mol": -104.7, "centre": "Ti6", "centre's_charge": 1.36, "centre's_neighbours": [{"atoms": "Ti6–O5", "group": "OH(Ti), which leaves", "length_ang": 1.991, "bond_order": 0.51, "charge": -0.79, "hydrogen_bonds_accepted": 0}, {"atoms": "Ti6–O7", "group": "OH₂", "length_ang": 2.138, "bond_order": 0.32, "charge": -0.73, "hydrogen_bonds_accepted": 0, "angle_from_the_leaving_atom": 79}, {"atoms": "Ti6–O8", "group": "O", "length_ang": 1.66, "bond_order": 1.78, "charge": -0.71, "hydrogen_bonds_accepted": 1, "angle_from_the_leaving_atom": 103}, {"atoms": "Ti6–Cl10", "group": "Cl", "length_ang": 2.371, "bond_order": 0.67, "charge": -0.56, "hydrogen_bonds_accepted": 0, "angle_from_the_leaving_atom": 149}, {"atoms": "Ti6–O11", "group": "OH", "length_ang": 1.918, "bond_order": 0.7, "charge": -0.84, "hydrogen_bonds_accepted": 1, "angle_from_the_leaving_atom": 87}]}], "ways_into_side_wells": [{"from": "the reactants' complex", "to": "intermediate 2", "point": "saddle 3", "what": "Between the two ends of its descents, Ti6–Cl10 forms.", "unstable_mode_per_cm": "60i", "that_mode_mostly_changes": ["Ti6–Cl10"], "free_energy_at_25_C_kJ_per_mol": {"ωB97M-V": 8.3, "PBE0-D3(BJ)": 28.3, "r²SCAN-D4": 23.0, "LC-ωPBE-D3(BJ)": 12.4, "ωB97M-V in C-PCM": 10.2}, "energy_without_thermal_terms_by_ωB97M-V_kJ_per_mol": -69.4, "centre": "Ti6", "centre's_charge": 1.53, "centre's_neighbours": [{"atoms": "Ti6–O5", "group": "OH(Ti), which leaves", "length_ang": 1.851, "bond_order": 0.82, "charge": -0.79, "hydrogen_bonds_accepted": 0}, {"atoms": "Ti6–O7", "group": "OH", "length_ang": 1.829, "bond_order": 0.94, "charge": -0.75, "hydrogen_bonds_accepted": 1, "angle_from_the_leaving_atom": 106}, {"atoms": "Ti6–O8", "group": "OH", "length_ang": 1.837, "bond_order": 0.91, "charge": -0.79, "hydrogen_bonds_accepted": 1, "angle_from_the_leaving_atom": 107}, {"atoms": "Ti6–O9", "group": "OH", "length_ang": 1.803, "bond_order": 1.05, "charge": -0.75, "hydrogen_bonds_accepted": 0, "angle_from_the_leaving_atom": 112}, {"atoms": "Ti6–Cl10", "group": "Cl", "length_ang": 3.243, "bond_order": 0.1, "charge": -0.76, "hydrogen_bonds_accepted": 2, "angle_from_the_leaving_atom": 81}]}, {"from": "intermediate 1", "to": "intermediate 2", "point": "saddle 4", "what": "Between the two ends of its descents, H20 moves from O11 to O5.", "unstable_mode_per_cm": "444i", "that_mode_mostly_changes": ["O5–H20", "O11–H20"], "free_energy_at_25_C_kJ_per_mol": {"ωB97M-V": 19.5, "PBE0-D3(BJ)": 24.3, "r²SCAN-D4": 15.3, "LC-ωPBE-D3(BJ)": 18.3, "ωB97M-V in C-PCM": 17.1}, "energy_without_thermal_terms_by_ωB97M-V_kJ_per_mol": -52.0, "centre": "Ti6", "centre's_charge": 1.41, "centre's_neighbours": [{"atoms": "Ti6–O5", "group": "O(Ti), which leaves", "length_ang": 1.908, "bond_order": 0.71, "charge": -0.8, "hydrogen_bonds_accepted": 1}, {"atoms": "Ti6–O7", "group": "OH", "length_ang": 1.82, "bond_order": 1.04, "charge": -0.74, "hydrogen_bonds_accepted": 0, "angle_from_the_leaving_atom": 99}, {"atoms": "Ti6–O8", "group": "OH", "length_ang": 1.819, "bond_order": 1.04, "charge": -0.74, "hydrogen_bonds_accepted": 0, "angle_from_the_leaving_atom": 98}, {"atoms": "Ti6–O9", "group": "OH₂", "length_ang": 2.216, "bond_order": 0.28, "charge": -0.73, "hydrogen_bonds_accepted": 0, "angle_from_the_leaving_atom": 84}, {"atoms": "Ti6–Cl10", "group": "Cl", "length_ang": 2.437, "bond_order": 0.58, "charge": -0.59, "hydrogen_bonds_accepted": 0, "angle_from_the_leaving_atom": 158}, {"atoms": "Ti6–O12", "group": "OH₂", "length_ang": 2.189, "bond_order": 0.29, "charge": -0.73, "hydrogen_bonds_accepted": 0, "angle_from_the_leaving_atom": 84}], "other_changing_bonds": [{"atoms": "O5–H20", "length_ang": 1.3, "bond_order": 0.33}, {"atoms": "O11–H20", "length_ang": 1.135, "bond_order": 0.49}]}], "net_reaction": {"about": "That bond's reaction with the neutral reagent, between separate molecules in the continuum with no explicit water, each at 1 mol/L but for water, which is pure. Against eight measured equilibria, ωB97M-V's net reactions are 28 kJ/mol (109%) too favourable for the four in which HF replaces a borate's OH, and 6 (47%) off on average for the rest.", "smiles": "Cl + [OH][Ti]([OH])([OH])[O][Ti]([OH])([OH])[OH] >> [OH][Ti]([OH])([OH])[Cl] + [OH][Ti]([OH])([OH])[OH]", "free_energy_at_25_C_kJ_per_mol": {"ωB97M-V": -23.7, "PBE0-D3(BJ)": -24.5, "r²SCAN-D4": -23.1, "LC-ωPBE-D3(BJ)": -20.8, "CCSD(T)": -15.0, "ωB97M-V in C-PCM": -19.4}, "energy_without_thermal_terms_by_ωB97M-V_kJ_per_mol": -12.1}, "other_saddles_or_held_points": {"about": "These are the structures' own B3LYP-D4 energies, with no thermal terms, above the reactants' complex. None is on the paths above.", "list": [{"between": ["the products' complex", "intermediate 2"], "is_a_saddle": true, "energy_kJ_per_mol": 53.2, "changing_bonds_ang": ["O–Ti 2.88"]}]}, "starts_in_the_search": 9922, "series": ["M(OH)₃–OM(OH)₃, in which what changes is the element M", "Ti(OH)₃–OTi(OH)₃ with each etchant"], "structures_ang": {"the separate cluster": ["O -1.790 0.089 1.139", "Ti -1.067 1.429 0.166", "O -0.587 2.858 1.194", "O -2.197 2.038 -1.131", "O 0.405 0.627 -0.563", "Ti 1.207 -0.985 -0.468", "O 2.856 -0.917 0.282", "O 0.030 -1.947 0.574", "O 1.415 -1.752 -2.107", "H -1.312 -0.775 1.121", "H -0.229 2.789 2.094", "H -2.827 1.477 -1.610", "H 3.134 -0.312 0.989", "H 0.258 -2.747 1.076", "H 0.703 -1.872 -2.757"], "the reactants' complex": ["O -1.426 -1.275 -1.177", "Ti -0.123 0.479 -1.439", "O 0.228 -0.028 -3.151", "O -1.578 -1.395 1.492", "O 1.179 -0.432 -0.530", "Ti 2.057 -0.712 1.011", "O 3.686 -1.460 0.657", "O 2.270 0.821 1.922", "O 1.011 -1.884 2.009", "Cl 0.456 3.289 1.568", "O 0.541 2.171 -1.375", "O -2.021 1.271 -2.269", "O -1.208 0.999 0.344", "H -1.064 -2.066 -1.607", "H -1.408 0.243 0.953", "H -2.229 -1.751 2.115", "H -0.766 1.709 0.876", "H 1.716 1.642 1.837", "H 1.272 -2.180 2.896", "H -0.300 0.141 -3.947", "H 0.629 2.662 -0.524", "H 4.490 -1.270 1.167", "H -1.576 -1.519 -0.227", "H -2.643 1.549 -1.577", "H -2.517 0.658 -2.837", "H -0.677 -1.664 1.811"], "saddle 1": ["O 0.027 1.258 -2.868", "Ti -0.123 0.109 -1.448", "O 1.274 -0.969 -1.765", "O -0.915 -1.401 -0.041", "O 0.506 1.090 -0.029", "Ti 0.701 1.029 1.759", "O 2.311 0.177 1.992", "O -0.536 -0.203 2.406", "O 0.888 2.648 2.588", "Cl -2.130 2.389 1.749", "O 2.829 -1.849 0.215", "O -1.478 -1.079 -2.696", "O -2.068 0.979 -0.950", "H -0.629 1.956 -3.024", "H 1.866 -1.347 -1.051", "H -0.871 -1.095 0.901", "H 2.799 0.212 2.831", "H -1.400 0.220 2.578", "H 0.083 3.198 2.594", "H -0.423 -2.237 -0.069", "H 2.495 -2.676 0.594", "H 2.677 -1.166 0.913", "H -1.639 -2.003 -2.444", "H -1.257 -1.089 -3.641", "H -2.133 1.434 -0.066", "H -2.852 0.414 -1.030"], "intermediate 1": ["O -0.069 -2.082 0.404", "Ti -0.894 1.191 -0.359", "O -1.821 1.029 1.279", "O -0.652 2.890 -1.048", "O 0.659 0.783 0.348", "Ti 1.640 -0.383 1.538", "O 2.737 -1.128 -0.072", "O 2.764 0.623 2.184", "O -2.989 1.529 -1.254", "Cl 2.030 -2.374 2.843", "O 1.549 -1.035 -2.387", "O -0.037 -0.074 2.838", "O -0.923 -0.277 -1.567", "H -0.423 -1.645 -0.400", "H -3.396 2.378 -1.016", "H 0.198 3.340 -0.925", "H -1.655 -0.371 -2.195", "H 0.387 -2.876 0.091", "H -3.660 0.857 -1.049", "H 1.929 -0.356 -2.965", "H 3.653 -0.822 -0.164", "H 2.306 -1.083 -0.991", "H 0.630 -0.720 -2.178", "H -0.830 0.318 2.358", "H -0.351 -0.842 3.339", "H -2.782 1.130 1.349"], "saddle 2": ["O -0.582 0.197 2.966", "Ti 0.198 0.001 1.265", "O 1.881 -0.231 -0.086", "O -0.535 -1.671 0.670", "O -0.676 1.005 0.253", "Ti -0.915 0.483 -2.554", "O 0.852 -0.182 -2.464", "O -1.504 0.173 -4.052", "O -2.624 1.172 -1.421", "Cl -0.314 2.792 -2.733", "O -1.548 -1.319 -1.647", "O 1.709 1.452 1.997", "O 1.798 -1.473 2.471", "H -1.330 0.805 3.067", "H 1.562 -0.269 -1.044", "H -0.149 -2.512 0.957", "H 1.237 -0.698 -3.188", "H 2.415 -1.025 0.071", "H -1.157 -1.532 -0.725", "H -2.138 1.261 -0.553", "H -2.507 -1.445 -1.582", "H -2.968 2.053 -1.642", "H 2.251 1.875 1.311", "H 1.358 2.171 2.548", "H 2.346 -0.961 3.087", "H 1.340 -2.122 3.029"], "the products' complex": ["O -0.984 -1.653 1.473", "Ti -1.776 0.357 1.898", "O -2.328 0.288 0.097", "O -2.759 -0.507 3.180", "O 0.053 0.708 2.110", "Ti 1.209 -0.968 -1.550", "O -0.272 0.534 -1.537", "O 2.346 1.092 -2.449", "O 0.980 -1.373 -3.361", "Cl 3.402 -1.916 -1.328", "O 1.823 0.137 0.229", "O 0.228 -2.095 -0.819", "O -2.397 2.035 2.242", "H -0.508 -1.816 0.603", "H -2.969 0.957 -0.190", "H -2.501 -1.339 3.608", "H -1.051 0.448 -0.908", "H 2.970 1.439 -1.792", "H 1.481 -0.876 -4.026", "H 0.020 1.459 -1.528", "H 1.134 0.322 0.934", "H 2.590 -0.242 0.685", "H 0.282 1.612 2.379", "H -1.649 -2.354 1.543", "H 2.888 0.908 -3.232", "H -2.213 2.843 1.738"], "intermediate 2": ["O 1.224 -1.432 -0.653", "Ti 0.948 0.685 -1.212", "O 2.131 0.271 -2.554", "O -0.671 -0.167 -2.421", "O -0.546 0.562 0.191", "Ti -1.723 -0.849 0.958", "O -1.232 0.281 2.705", "O -0.730 -2.178 1.022", "O 0.424 2.349 -1.775", "Cl -3.663 -1.429 2.190", "O -2.585 -0.928 -0.754", "O 1.326 0.900 2.750", "O 2.114 1.200 0.148", "H 0.562 -1.809 -0.011", "H 1.537 1.727 3.209", "H -0.424 -0.892 -3.014", "H -0.260 0.540 2.775", "H 1.240 -2.047 -1.403", "H -0.249 2.461 -2.465", "H -1.516 -0.049 3.571", "H -2.993 -1.766 -1.020", "H -1.441 -0.498 -1.862", "H -0.764 1.459 0.490", "H 1.629 1.033 1.815", "H 2.590 -0.573 -2.686", "H 3.073 1.149 0.008"], "saddle 3": ["O 1.450 -0.726 0.820", "Ti -0.367 -0.132 1.939", "O -2.062 0.601 2.222", "O 0.126 -0.607 3.432", "O -1.038 0.489 -0.357", "Ti -0.029 0.747 -1.887", "O -0.022 -0.865 -2.751", "O 1.718 0.964 -1.364", "O -0.750 1.985 -2.983", "Cl 0.429 3.629 -0.471", "O 0.443 -2.728 -0.780", "O -1.099 -2.001 1.244", "O 0.598 1.730 1.895", "H 1.723 -0.061 0.145", "H -1.875 0.967 -0.237", "H 1.521 1.771 2.195", "H 0.521 2.339 1.104", "H 1.885 1.881 -1.059", "H -0.620 2.923 -2.750", "H 0.649 -3.632 -1.060", "H 0.264 -2.202 -1.597", "H -0.613 -1.083 -3.491", "H 1.332 -1.553 0.299", "H -1.148 -2.704 1.912", "H -0.627 -2.390 0.454", "H -2.407 0.656 3.126"], "saddle 4": ["O -2.409 -0.655 -1.831", "Ti -1.690 0.190 -0.322", "O -2.156 1.799 -0.164", "O -2.109 -0.640 1.330", "O 0.210 0.206 -0.324", "Ti 1.515 1.011 0.810", "O 2.557 1.801 -0.456", "O 2.564 -0.452 1.071", "O 0.191 0.291 2.434", "Cl 2.395 2.292 2.688", "O 1.182 -1.589 -1.651", "O 0.156 2.726 0.760", "O -0.881 -2.685 -2.692", "H -3.000 -0.224 -2.467", "H -1.160 -3.507 -2.259", "H -2.081 -1.610 1.364", "H -1.544 -1.996 -2.416", "H 2.425 -1.137 1.744", "H -0.699 -0.074 2.179", "H 0.741 -0.751 -1.025", "H 1.656 -2.192 -1.052", "H 2.379 2.659 -0.871", "H 0.393 -2.108 -2.062", "H -0.773 2.520 0.445", "H 0.078 3.245 1.575", "H 0.058 0.878 3.194"]}, "run_times": ["search by a learned potential (OrbMol-v2) plus a model of solvation (26 atoms): 717 s on 32 vCPUs (AMD EPYC).", "convergence of saddles, with the descents to their ends, by B3LYP-D4 in C-PCM water, in PySCF, 11 runs (26 atoms): 472 to 1,374 s each on 16 vCPUs (AMD EPYC, Intel Xeon).", "relaxation of the lowest candidates by B3LYP-D4 in C-PCM water, in PySCF, 11 runs (26 atoms): 256 to 856 s each on 16 vCPUs (AMD EPYC, Intel Xeon).", "search by a learned potential (OrbMol-v2) plus a model of solvation, 6 runs (11 to 26 atoms): 124 to 1,923 s each on 16 vCPUs (AMD EPYC, Intel Xeon).", "vibrations by B3LYP-D4 in C-PCM water, in PySCF, 10 runs (26 atoms): 628 to 1,161 s each on 32 vCPUs (AMD EPYC, Intel Xeon).", "def2-TZVPD single points in PySCF, in four functionals in SMD water, and in ωB97M-V also in C-PCM and a vacuum, 17 runs (26 atoms): 800 to 1,359 s each on 8 vCPUs (AMD EPYC, Intel Xeon).", "relaxation of the lowest candidates by B3LYP-D4 in C-PCM water, in PySCF (15 atoms): 377 s on 8 vCPUs (Intel Xeon).", "vibrations by B3LYP-D4 in C-PCM water, in PySCF (15 atoms): 313 s on 16 vCPUs (AMD EPYC).", "relaxation of the lowest candidates by B3LYP-D4 in C-PCM water, in PySCF, 4 runs (2 to 11 atoms): 16 to 324 s each on 4 vCPUs (AMD EPYC).", "vibrations by B3LYP-D4 in C-PCM water, in PySCF, 4 runs (2 to 11 atoms): 7 to 170 s each on 4 vCPUs (AMD EPYC).", "search by a learned potential (OrbMol-v2) plus a model of solvation, 3 runs (2 to 9 atoms): 9 to 208 s each on 4 vCPUs (AMD EPYC, Intel Xeon).", "def2-TZVPD single points in PySCF, in four functionals in SMD water, and in ωB97M-V also in C-PCM and a vacuum, 5 runs (2 to 15 atoms): 9 to 500 s each on 4 vCPUs (AMD EPYC)."]}